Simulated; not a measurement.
{"formula": "Cu2AgGa8", "space_group": "C2/m", "property": "plasma frequency and Fermi velocity", "method": {"name": "r²SCAN", "program": "The DFT code and BoltzTraP2 26.3.1", "known_error": "In our tests on 28 metals, its plasma frequencies missed the measured ones by 13% in the median and were mostly too high, most of all in the magnets Fe and FeSn, at 1.7 and 2.6 times the measured."}, "notes": ["BoltzTraP2 interpolated the bands from 6644 irreducible k-points. The sums over the Fermi surface are at 300 K, without spin–orbit coupling. The plasma frequency is Drude's, unscreened. All electrons are taken to have one mean free path λ, which isn't calculated. Correlations that make electrons heavier are left out."], "values": {"plasma_frequency_eV": 6.07, "rms_fermi_velocity_1e5_m_per_s": 8.39, "resistivity_times_mean_free_path_1e-16_ohm_m2": 12.0, "lowest_plasma_frequency_eV": 5.77, "highest_plasma_frequency_eV": 6.59, "resistivity_times_mean_free_path_along_best_axis_1e-16_ohm_m2": 10.5, "resistivity_times_mean_free_path_along_worst_axis_1e-16_ohm_m2": 13.3}, "structure": {"cell": {"a": 11.159, "b": 7.176, "c": 4.911, "beta": 103.04}, "sites": [["Cu", "4i", 0.2248, 0, 0.3027], ["Ag", "2a", 0, 0, 0], ["Ga", "4i", 0.1974, 0, 0.7849], ["Ga", "4i", 0.4151, 0, 0.1395], ["Ga", "8j", 0.1069, 0.2812, 0.3981]], "relaxed_in": "r²SCAN", "starting_structure": "a calculated one from the Alexandria database"}, "ground_state": {"method": "r²SCAN", "program": "dft", "energy_above_hull_meV_per_atom": 144, "magnetic_order": "none"}, "notes_on_the_results": {"notes": ["The plasma frequency is 6.59 eV at 23° from [10−1], 5.82 at 20° from [101] and 5.77 along b, with a root mean square of 6.07. On their own k-mesh, these sums have 0.35 states per eV and atom at the Fermi level.", "The resistivity times λ is 10.5 × 10⁻¹⁶ Ω m² at 22° from [10−1], 12.6 along b and 13.3 at 21° from [101], with a harmonic mean of 12.0."]}, "run_times": {"this_property": ["r²SCAN single point with band energies, 14 runs (11 atoms, 252 k-points): from 16 s (bands at 134 k-points) to 55 s (bands at 1,329 k-points) on 16 vCPUs, summing to 8.3 min.", "BoltzTraP2, band interpolation and Boltzmann transport, 4 runs (11 atoms, 5 bands): from 8 s (134 irreducible k-points) to 42 s (2,322 irreducible k-points) on 4 vCPUs (AMD EPYC), summing to 73 s.", "BoltzTraP2, band interpolation and Boltzmann transport (11 atoms, 5 bands, 6,644 irreducible k-points): 1.8 min on 32 vCPUs (Intel Xeon).", "Together these used 3.3 vCPU-hours."]}}